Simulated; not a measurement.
{"formula": "Sc2SbTe", "space_group": "P6_3/mmc", "property": "relaxed structure and formation energy", "method": {"name": "r²SCAN+rVV10", "program": "dft", "known_error": "On compounds with a large volume per atom in our tests, it missed measured formation enthalpies by 0.06 eV per atom and volumes by 1.7% on average. Its competing phases and elements may have used any of our builds. Put on one zero, their energies agreed within 0.13 meV per atom in nine of ten, but about one magnetic run in fifty ended in another state."}, "notes": ["A learned potential took the relaxation's first steps, and DFT finished it. No distortion of lower symmetry was looked for, except any that an order of spins or orbitals brings, so the crystal may be unstable against one.", "The values with spin–orbit coupling rest on a further run, with no atom moved. All the others leave it out.", "The hull is built from a list of measured and predicted phases of these elements, in the same method. Most of those were relaxed by a learned potential and then loosely by DFT, which in a few left the potential's cell as it was.", "In our tests the cohesive energies of 22 transition metals missed by 0.4 eV per atom on average, and a compound carries its elements' errors in proportion.", "The states at the Fermi level are averaged over about 0.1 eV.", "The formation energy is relative to hcp Sc (ferromagnetic in r²SCAN+rVV10, unlike the real metal; the moments lower that metal by about 40 meV per Sc atom), rhombohedral Sb and trigonal Te."], "caution": "Some of these results are doubtful; see the notes after them.", "structure": {"cell": {"a": 4.134, "c": 13.643}, "sites": [["Sc", "4f", "1/3", "2/3", 0.6175], ["Sb", "2a", 0, 0, 0], ["Te", "2c", "1/3", "2/3", 0.25]], "relaxed_in": "r²SCAN+rVV10", "before_relaxation": {"source": "a calculated one, made by putting other elements into a structure from the Materials Project or the Crystallography Open Database and relaxing it with the learned potential PET-OMat", "space_group": "P6_3/mmc", "cell": {"a": 4.152, "c": 13.735}, "sites": [["Sc", "4f", "1/3", "2/3", 0.6173], ["Sb", "2a", 0, 0, 0], ["Te", "2c", "1/3", "2/3", 0.25]]}}, "values": {"formation_energy_eV_per_atom": -1.286, "energy_above_hull_meV_per_atom": 0, "cohesive_energy_eV_per_atom": 4.72, "band_gap_eV": 0.0, "states_at_fermi_level_per_eV_per_atom": 0.61, "unenhanced_sommerfeld_coefficient_mJ_per_K2_per_mol_of_atoms": 1.44, "density_g_per_cm3": 5.58, "volume_Å3_per_atom": 25.24, "magnetic_order": "none", "formation_energy_with_spin_orbit_eV_per_atom": -1.282, "band_gap_with_spin_orbit_eV": 0.0, "states_at_fermi_level_with_spin_orbit_per_eV_per_atom": 0.61, "dimensions_of_bonding": 3, "is_polar": false, "nearest_neighbours_Å": {"Sc–Sb": 2.87, "Sc–Te": 2.99}, "neighbours": {"Sc": "3 Sb at 2.87 Å, 3 Te at 2.99 Å and 1 Sc at 3.62 Å", "Sb": "6 Sc at 2.87 Å [octahedron]", "Te": "6 Sc at 2.99 Å [TeSc₆ trigonal prism]"}, "lowest_mixture_of_other_formulas": [{"formula": "Sc3Sb2Te", "space_group": "P6_3/mmc", "share_of_atoms": 0.75, "formation_energy_eV_per_atom": -1.24, "structure_is_by_analogy": true}, {"formula": "ScTe", "space_group": "P6_3/mmc", "share_of_atoms": 0.25, "formation_energy_eV_per_atom": -1.363, "structure_is_from": "the Materials Project"}], "energy_above_that_mixture_meV_per_atom": -15}, "notes_on_the_results": {"notes": ["Through its 3 Te, Sc shares a face with 1 Sc, and corners with 12 Sc (Sc–Te–Sc 87 to 133°). That count leaves out Sb.", "Learned potentials relaxed some other structures of this formula and put them higher, and DFT didn't calculate them, so one may still be lower. The nearest is in space group R-3m, and is estimated to lie about 35 meV per atom higher.", "The relaxed crystal is itself among the listed phases, one built by analogy with a form of Sc₂CTe.", "No lower state came from starting with parallel or opposed spins. The first, coarse run had moments, which died in the relaxation."]}, "run_times": {"relaxation_and_ground_state": ["r²SCAN+rVV10 single point, 10 runs (8 atoms): from 8 s (300 k-points, light settings) to 17 s (243 k-points, spin-polarised, light settings) on 4 vCPUs (AMD EPYC), summing to 2.0 min.", "r²SCAN+rVV10 single point, 2 runs (16 atoms, 150 k-points, spin-polarised, light settings): 11 to 34 s each on 16 vCPUs.", "r²SCAN+rVV10 relaxation, 2 runs (8 atoms, 243 k-points, spin-polarised, 5 steps): 7 to 12 s each on 16 vCPUs (AMD EPYC).", "r²SCAN+rVV10 single point with band energies (8 atoms, 300 k-points, bands at 108 k-points): 10 s on 16 vCPUs (AMD EPYC).", "r²SCAN+rVV10 single point with density of states (8 atoms, 147 k-points, 1,176-point k-mesh for the density of states): 13 s on 4 vCPUs (AMD EPYC).", "r²SCAN+rVV10+SOC single point with density of states (8 atoms, 147 k-points, 1,176-point k-mesh for the density of states): 14 s on 16 vCPUs (AMD EPYC).", "Together these used 32 vCPU-minutes."]}}